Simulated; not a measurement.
{"title": "Electromigration: the electrons' wind on Al as it jumps into a vacancy of Al3Zr (L12)", "method": "Plane-wave PAW DFT, at 570 eV with a Fermi–Dirac smearing of 0.1 eV and no spin–orbit coupling, in a cell of 128 sites at the cold lattice. r²SCAN relaxed this named jump's ends, from shaken starts, and its path, by a nudged elastic band of five images that also tried three routes to the side, and searched its start and top for lower electronic states. Other routes through the crystal weren't searched here. On a spline through that band, and with no further relaxation, 11 images (half of them by symmetry) gave self-consistent Hamiltonians on 4×4×4 k-points, which the program projected on s, p and d orbitals on 2×2×2. The highest energy is that of a parabola through the top three. The wind is from our own script, and not from that program. It sets each Hamiltonian into the infinite crystal, solves for the scattered waves at the Fermi level (broadened by 0.06 eV) to all orders, fills them as a current would with one relaxation time for all, and sums their work on the atom and its yielding neighbours. Between images it interpolates the Hamiltonians by a cubic, and takes more points of that wherever the force peaks. PBEsol, RPBE and LAK take the same path, scaled to each one's own volume of the crystal, and start from the same spin state. This is a jump in the bulk, whereas atoms in a thin line mostly move along its boundaries and faces. LAK's energies aren't given.", "our tests": "From cells of 64 sites to ones of 108 or 125, r²SCAN's K changed by 1 to 11% for the own atoms of Al, Cu and Mo, by 9 µΩ·cm (over half of a value near zero) for Rh's, and by 40% for Ni in NiAl. From about 100 sites to twice as many, it changed by 7% for that jump and by 4% for one of Al in CuAl2. Twice as many images changed it by 2% or less for Mn in Cu and Nb in Al3Nb, by 3 and 12 µΩ·cm (17% and nearly all, of values near zero) for Ir in IrAl and Rh in RhSi, and by 6 to 48% for Co in Cu, Rh, Ir, W and Co2Si, whose electronic state seems to switch on the way. A band of 11 images changed it by at most 5% in five crooked jumps, and twice the broadening raised Mo's by 11%. On unrelaxed jumps in PBEsol, a rough second route through the program's own linear response gave the force at the top within about 15% in Cu and Al and 35% in Mo. The single relaxation time is untested, and matters most where electrons and holes nearly cancel.", "lab check": "This method missed its lab check. Against 14 firmly measured effective charges times resistivities, nearly all in noble or simple metals, the main method had the wrong sign in 1 (sodium, whose cold cell distorted), and erred by a factor of 1.7 on average, with a wrong sign counted as tenfold. Against 14 less certain ones it had the wrong sign in 4, and the factor was 3.3. In transition metals its sign was wrong in 3 of 4. Most measurements include the direct force, and laboratories differ severalfold. We found none for Ru, Mo, Rh, Ir, W or a compound.", "host": {"formula": "Al3Zr", "structure": "L12", "space group": "Pm-3m (221)", "a, b and c in r²SCAN, Å": [4.087, 4.087, 4.087]}, "jump": {"sites": "from the Al site to another", "length, Å": 2.89, "in units of a, b and c": [0.5, 0.5, 0.0], "its path, in r²SCAN": "With its copies this jump leads through the whole crystal."}, "result": {"about": "K is the current's work over the whole jump, divided by the jump's length, the charge e and the current density. It's negative where the atom is pushed along the electrons' flow, towards the anode, and K over the metal's resistivity is the wind's part of this jump's effective charge Z*. The field's direct force isn't in it. An element's measured Z* combines all the jumps that carry it through the crystal, and a solute's also has the flow of vacancies around it.", "the wind's coefficient K, in µΩ·cm, for a current along the jump": {"r²SCAN": -42, "PBEsol": -39, "RPBE": -44, "LAK": -47}, "K with the Fermi level 0.05 eV lower and higher, in r²SCAN": [-43, -42], "direction": "As calculated, with the current along the jump, the wind pushes it along the electrons' flow in each method, and their range is 19% of their mean. K's real sign may be the opposite, since this method often had the wrong sign against the few, uncertain measurements in transition metals.", "the size of its mean force at 10 MA/cm², in r²SCAN, eV/µm": 0.042, "the highest energy over the start, with no current, eV": {"r²SCAN": 1.0, "PBEsol": 0.94, "RPBE": 0.88}, "rates": {"about": "The common logarithm of (kT/h) exp(−E/kT), per second, for this jump once the vacancy is there, with the highest energy as E. The prefactor is assumed, so it may be a power of ten or two off. In our tests, larger cells changed such barriers by up to 7%, or by up to about 2.5 powers of ten at 105 °C.", "105 °C": {"r²SCAN": -0.4, "PBEsol": 0.4, "RPBE": 1.2}, "400 °C": {"r²SCAN": 5.7, "PBEsol": 6.1, "RPBE": 6.6}}}, "along the path, in r²SCAN": {"the atom's progress along the jump at each image, Å": [0.05, 0.28, 0.54, 0.84, 1.14, 1.44, 1.75, 2.05, 2.35, 2.61, 2.84], "energy at each image, eV": [0.0, 0.1, 0.35, 0.66, 0.91, 1.0, 0.91, 0.66, 0.35, 0.1, 0.0], "K in each stretch between images, µΩ·cm": [-18, -25, -40, -59, -69, -69, -59, -40, -25, -18], "its nearest atoms in r²SCAN, Å": {"at the start": ["2 Al at 2.85", "1 Al at 2.86", "2 Zr at 2.88", "3 Al at 2.91", "2 Zr at 2.91", "1 Al at 2.92"], "at the top": ["2 Al at 2.54", "2 Zr at 2.77", "2 Al at 2.91"]}, "the whole defect's resistivity, µΩ·cm per at.%": {"by our script, with Ziman's formula, along the jump": {"at the start": 5.1, "at the middle image": 6.25}, "at the start, as a mean over directions": {"by that formula": 5.14, "by the program's own solver, in r²SCAN": 5.19}}}, "series": ["The electrons' wind on the host atoms in conductors for wiring"], "structures, in r²SCAN": {"crystal": {"primitive vectors, Å": [[4.0868, 0.0, 0.0], [0.0, 4.0868, 0.0], [0.0, 0.0, 4.0868]], "atoms, Å": ["Zr 0 0 0", "Al 0 2.0434 2.0434", "Al 2.0434 0 2.0434", "Al 2.0434 2.0434 0"], "supercell, in primitive vectors": [[2, 2, 2], [-2, 2, -2], [-2, -2, 2]]}, "the jump's two sites, Å": [[0.0, 2.0434, 2.0434], [2.0434, 4.0868, 2.0434]], "the atom and its nearest at the start, from its first site": ["Al 0.029 0.038 0", "Al 2.044 0.038 -2.016", "Al 2.044 0.039 2.016", "Al -2.013 2.044 0", "Zr -0.019 2.044 -2.064", "Zr -0.019 2.044 2.064", "Al -2.04 0.002 -2.042", "Al -2.041 0.002 2.041", "Zr 0.004 -2.038 -2.04", "Zr 0.005 -2.038 2.04", "Al 2.044 -2.067 0", "Al -2.036 -2.033 0", "Al 0.029 4.05 0", "Al 4.058 0.038 0", "Al 0.003 0.002 -4.086", "Al 0.003 0.002 4.086", "Al -4.089 0 0", "Al -0.002 -4.086 0", "Al 2.043 4.049 -2.015", "Al 2.044 4.05 2.016"], "the atom and its nearest at the top, from its first site": ["Al 1.244 0.801 0", "Al 2.066 -0.024 -2.26", "Al 2.066 -0.023 2.26", "Zr -0.018 2.063 -2.118", "Zr -0.019 2.063 2.119", "Al 4.037 -0.002 0", "Al 2.043 -1.995 0", "Al -1.973 2.002 0.001", "Al 0.042 4.02 0.001", "Zr 4.07 2.033 -2.05", "Zr 4.07 2.033 2.052", "Zr 0.01 -2.028 -2.051", "Zr 0.01 -2.028 2.052", "Al 2.04 4.059 -2.032", "Al 2.04 4.059 2.033", "Al -2.015 0.003 2.034", "Al -2.015 0.002 -2.034", "Al 4.056 4.056 0.001", "Al -2.011 -2.014 0"]}, "run_times": ["r²SCAN relaxation of the perfect crystal (4 atoms): 8 s on 8 vCPUs (AMD EPYC).", "r²SCAN relaxations and nudged elastic band in the DFT code (127 atoms): 8,968 s on 16 vCPUs (Intel Xeon Platinum 8259CL).", "r²SCAN single points along a jump, with their models in local orbitals, in the DFT code (127 atoms): 3,899 s on 32 vCPUs (Intel Xeon).", "PBEsol stresses of the perfect crystal, for its volume, in the DFT code (4 atoms): 16 s on 8 vCPUs (AMD EPYC).", "PBEsol single points along a jump, with their models in local orbitals, in the DFT code (127 atoms): 2,981 s on 32 vCPUs (AMD EPYC 9755).", "RPBE stresses of the perfect crystal, for its volume, in the DFT code (4 atoms): 15 s on 8 vCPUs (AMD EPYC).", "RPBE single points along a jump, with their models in local orbitals, in the DFT code (127 atoms): 2,634 s on 32 vCPUs (AMD EPYC 9755).", "LAK stresses of the perfect crystal, for its volume, in the DFT code (4 atoms): 13 s on 8 vCPUs (AMD EPYC).", "LAK single points along a jump, with their models in local orbitals, in the DFT code (127 atoms): 3,839 s on 32 vCPUs (AMD EPYC 9755).", "r²SCAN residual resistivity in the DFT code (127 atoms): 207 s on 16 vCPUs (Intel Xeon 6975P-C)."]}